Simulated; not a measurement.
{"formula": "Rb3K2InCl6", "space_group": "C2/m", "property": "spin–orbit splittings at the band edges", "method": {"name": "r²SCAN with spin–orbit coupling", "program": "dft", "known_error": "In our tests on 11 semiconductors with no atom heavier than tellurium, r²SCAN's split-off energies were typically 5% under the measured ones (in Carrier and Wei, arXiv:cond-mat/0403409), while its gaps are usually too narrow, and its spin splittings have had only one test against measurement (Sakano et al., arXiv:1205.3005)."}, "notes": ["The bands, and so the gap, were made self-consistent with spin–orbit coupling, with no atom moved.", "The crystal has an inversion, which with time reversal keeps every level twofold, so no band's spins are split.", "Coordinates of k are in the reciprocal axes of the conventional cell.", "The remaining notes are on the crystal's structure and ground state.", "The gap of a halide in r²SCAN+rVV10 is typically 25 to 35% too narrow, by our tests."], "values": {"r²SCAN_gap_without_the_coupling_eV": 3.71, "r²SCAN_gap_with_the_coupling_eV": 3.69, "valence_top_at": "zone-boundary point k = (0.5, 0.5, −0.5)", "conduction_bottom_at": "zone-boundary point k = (1, 0, −0.5)", "valence_spin_splitting_meV": 0, "valence_spin_splitting_coefficient_α_eV_Å": 0, "conduction_spin_splitting_meV": 0, "conduction_spin_splitting_coefficient_α_eV_Å": 0}, "structure": {"cell": {"a": 19.704, "b": 4.529, "c": 9.066, "beta": 102.84}, "sites": [["Rb", "2a", 0, 0, 0], ["Rb", "4i", 0.3355, 0, 0.6645], ["K", "4i", 0.3323, 0, 0.1643], ["In", "2c", 0, 0, 0.5], ["Cl", "4i", 0.166, 0, 0.5947], ["Cl", "4i", 0.1692, 0, 0.078], ["Cl", "4i", 0.4952, 0, 0.2517]], "relaxed_in": "r²SCAN+rVV10", "starting_structure": "a calculated one from the Alexandria database"}, "ground_state": {"method": "r²SCAN+rVV10", "program": "dft", "energy_above_hull_meV_per_atom": 39, "magnetic_order": "none"}, "notes_on_the_results": {"notes": ["Without the coupling, neither edge is a threefold level that lies clear of the other bands, so no split-off energy is given."]}, "run_times": {"this_property": ["r²SCAN single point, 2 runs (12 atoms): 8 s (24 k-points) and 22 s (108 k-points) on 4 vCPUs (Intel Xeon).", "r²SCAN single point with band energies (12 atoms, 24 k-points, bands at 80 k-points): 20 s on 16 vCPUs (Intel Xeon).", "r²SCAN single point with band energies (12 atoms, 24 k-points, bands at 20 k-points): 12 s on 4 vCPUs (Intel Xeon).", "r²SCAN+SOC single point with band energies (12 atoms, 24 k-points, with a search for the band edges over many further k-points): 16 s on 16 vCPUs (Intel Xeon).", "Together these used 12 vCPU-minutes."]}}